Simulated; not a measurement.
{"step": "Mo(PhEt)2* → Mo(cyclo[C(CHCH3)CHCHCHCHCH])(PhEt)* + H*", "covered_by": "PhEt*, 1 in the cell, or 0.6 a nm²", "abbreviations": {"PhEt": "ethylbenzene, C8H10"}, "face": "Mo(110)", "about": "Part of a network of reactions for the thermal atomic layer deposition of Mo on itself. The slab was cut from the crystal at rev-vdW-DF2's lattice (a = 3.149 Å), and is 6.7 Å thick, with its lowest 50% of atoms held. In rev-vdW-DF2's tests of this slab with Cl, CO and an adatom, a finer k-mesh than the energies' moved an energy of adsorption by up to 0.03 eV (1.5%), a wider cell (where the site was the same) by 0.02 eV (0.8%), and more held layers by 0.02 eV (0.9%), where the percentages are of those energies' mean size. ", "method": "Plane-wave PAW DFT in our DFT code. rev-vdW-DF2 made the structures and vibrations, from starts that learned potentials proposed, and r²SCAN+rVV10, optB88-vdW and RPBE are single points on those structures. optB88-vdW is close kin to rev-vdW-DF2, so their agreement shows little. RPBE has no dispersion, so it binds large fragments too weakly, to the slab and to each other. A star marks what is adsorbed. Energies are electronic, with no zero-point energy unless they say so. PET-MAD ran with D3 dispersion. The slab is Mo100, with its lowest 50 atoms held, in a cell of 1.75 nm² by 25 Å, with a dipole correction. Its k-mesh is 2×2 shifted for structures and 3×3 for energies, which are extrapolated from a Gaussian smearing of 0.2 eV. Each energy had a search for lower electronic states. rev-vdW-DF2's also tested for a magnet, and the other methods have spin only where it found one. In a bond or a structure the slab's atoms are marked (s) and the layer's (l), and z is from the slab's highest atom under the layer alone. Atoms count as bonded within 1.22 times the sum of their covalent radii plus 0.1 Å, and hollows of different stacking aren't told apart. Wavenumbers are with the slab held still, so by the reduced mass the stretch of a bond to one of its atoms is too low, by up to about half where that atom is much the lighter. The layer is held still too, so the stretch of a heavy atom's bond to one of its light atoms can be several times too low. The layer's copies are spectators, and whatever the equation names is added to them. Every structure has that same count, which stay whole on the slab but are arranged anew, and its energy is taken against the layer alone, as its own search arranged it, which needn't be the lowest way. What is added can squeeze the spectators into the rest of a small cell, which can cost more than on a wide face at this coverage. Only a metal atom that is added, bare or in a complex, may bond to spectators, and not if one of its ligands is their like. Any other bond to one counts as another species, and so as another step. Whether such a layer would form, or last at a process's temperature, isn't tested here. Each reactant and product is at its lowest found, in a cell of its own with the whole layer. But Mo(PhEt)2* was sought by landing the free molecule, so a lower form may lie behind a barrier. A path may pass through such a form, and the values still count from the given one.", "the_layer_alone_in_rev-vdW-DF2": {"copies_by_their_bonds": {"C to 1 Mo (×3); C to 2 Mo (×2); C to 3 Mo": 1}}, "search": "The learned potential PET-MAD began 18 scans and 40 guesses with the bonds half made, tried tops in 64 further arrangements of the spectators, and refined the lowest. DFT tried 3 of its lowest paths, and a lower one may exist. Moves between sites, of the spectators too, are taken to be faster than the step.", "known_errors": ["Against 15 barriers of small molecules on Ru, Rh, Ir and NiAl, derived from measurements (three are those of functionals that match molecular beams, one of them RPBE), the mean absolute error was 0.41 eV (46% of the mean size) in rev-vdW-DF2, 0.50 (55%) in r²SCAN+rVV10, 0.35 (39%) in optB88-vdW and 0.16 (18%) in RPBE. On average rev-vdW-DF2 put the 7 from the gas 0.56 eV (77%) too low, the 5 splittings on the surface 0.29 eV (31%) too low and the 3 recombinations 0.28 eV (22%) too high. In rev-vdW-DF2, 29 differences between them of over 0.2 eV (0.87 on average) were 58% off, and 86% had the right sign. So rev-vdW-DF2 missed our pass mark (0.2 eV and 25%, with differences under 50% off and 85% right in sign). RPBE met it. Trends between faces are barely tested. No measured case had a halogen, a precursor or a large ligand, or was on Mo or a silicide.", "In all 26 whole reactions that were checked against tabulated enthalpies (of metal halides, carbonyls and RuO₄), all four methods put the way from the gaseous precursor to the film too far uphill, by a mean 1.6 to 1.9 eV a molecule (47% to 57% of the mean size). Their spread doesn't show this error, and how it's shared among the steps is unknown.", "That check is of clean faces. Among spectators only two values were checked, water's binding among O on Ru and CO's barrier to burning among O on Rh (with 0.44 of a layer, against the measured 0.5), and the mean absolute error was 0.18 eV (20% of the mean size) in rev-vdW-DF2, 0.33 (37%) in r²SCAN+rVV10, 0.18 (21%) in optB88-vdW and 0.27 (30%) in RPBE. These are too few for a pass.", "A lower arrangement may exist. A fragment that is no step's reactant has seldom had such a start.", "Of 161 random states and tops on covered faces, a search twice as long from another seed found one lower by over 0.1 eV for 29 (18%), by 1.12 eV at most, and only a higher one for 25. It found one for 1 of the 2 that had none.", "In 14 random cases with no spin in the narrower cells, VASP's r²SCAN+rVV10 gave the saddles' heights over their two ends within 0.008 eV of this program's on average (1.0% of their mean size), and 0.04 eV at worst."], "outcome": "The top is a saddle that was converged on DFT's forces, with a negative curvature along its mode. DFT relaxations from its two sides gave the structures before and after it. Those could stop at 0.05 eV/Å, so either may be a shelf and no true minimum.", "top_above_the_reactants_eV": {"covered": {"rev-vdW-DF2": 0.37, "r²SCAN+rVV10": 0.38, "optB88-vdW": 0.43, "RPBE": 0.48, "range": "0.11 eV, 27% of their mean size (0.06 eV without RPBE)"}, "clean": {"rev-vdW-DF2": 0.38, "r²SCAN+rVV10": 0.4, "optB88-vdW": 0.44, "RPBE": 0.46}}, "top_above_the_free_molecule_eV": {"covered": {"rev-vdW-DF2": -1.71, "r²SCAN+rVV10": -1.99, "optB88-vdW": -1.61, "RPBE": 0.93, "range": "2.92 eV, 187% of their mean size (0.38 eV without RPBE)", "signs": "differ, but only by RPBE's"}, "clean": {"rev-vdW-DF2": -1.82, "r²SCAN+rVV10": -2.12, "optB88-vdW": -1.66, "RPBE": 0.68}}, "rise_of_the_top_from_the_clean_face_eV": {"rev-vdW-DF2": 0.1, "r²SCAN+rVV10": 0.12, "optB88-vdW": 0.06, "RPBE": 0.25, "range": "0.19 eV, 143% of their mean size (0.06 eV without RPBE)", "signs": "agree"}, "rates": {"about": "By transition-state theory, at kT/h over the highest in free energy of the top and the two sides, with no tunnelling, diffusion or count of equivalent paths. Where two fragments meet, a constant is per site, and is to be multiplied by both coverages. The adsorbate's atoms vibrate harmonically on a rigid slab, with imaginary modes and those under 50 cm⁻¹ raised to that, which understates the entropy of what is loosely bound. They leave out the layer's own vibrations and the entropy of its arrangements. The products apart have no energy here, so no rise to them is counted.", "°C": [200, 300, 400], "forward": {"rev-vdW-DF2_zero_point_change_to_the_top_eV": -0.15, "rev-vdW-DF2_prefactor_over_the_top_at_300_°C_per_s": "1.2e+13", "log10_rate_constant_per_s": {"rev-vdW-DF2": [10.6, 11.1, 11.5], "r²SCAN+rVV10": [10.5, 11.0, 11.4], "optB88-vdW": [9.9, 10.5, 11.0], "RPBE": [9.4, 10.2, 10.7], "range": [1.2, 0.9, 0.8], "range_without_RPBE": [0.7, 0.6, 0.5]}}, "from_the_gas": {"about": "Of an ideal gas that is trapped at every collision, and then either leaves or takes this step, on 15 sites a nm². It assumes a free way to where the path begins, which may be a ready hole in the layer, so the real chance may be orders of magnitude lower.", "collisions_per_site_and_s_at_10_Pa": [4600.0, 4200.0, 3900.0], "log10_chance_per_collision_if_the_way_in_is_free": {"rev-vdW-DF2": [0.0, 0.0, 0.0], "r²SCAN+rVV10": [0.0, 0.0, 0.0], "optB88-vdW": [0.0, 0.0, 0.0], "RPBE": [-13.1, -11.6, -10.5], "range": [13.1, 11.6, 10.5], "range_without_RPBE": [0.0, 0.0, 0.0]}}}, "in_rev-vdW-DF2": {"apart": {"Mo(PhEt)2*": "C to 1 Mo (×3); C to 3 Mo; C to 2 Mo"}, "along_the_path": {"before": {"eV_against_the_top_on_the_structures_mesh": -0.17, "parting_C24–H26_Å": 1.15, "bonded": "H to 1 Mo; C to 1 Mo (×3); C to 2 Mo (×2)"}, "top": {"eV_against_the_top_on_the_structures_mesh": 0.0, "parting_C24–H26_Å": 1.46, "bonded": "C to 1 Mo (×5); H to 1 Mo; C to 2 Mo (×2)"}, "after": {"eV_against_the_top_on_the_structures_mesh": -0.55, "parting_C24–H26_Å": 2.35, "bonded": "C to 1 Mo (×5); H to 3 Mo; C to 2 Mo (×2)"}}, "at_the_top": {"bonds_to_the_slab_Å": {"C24–Mo(s)": [2.43], "H26–Mo(s)": [1.82], "C27–Mo(s)": [2.53], "C28–Mo(s)": [2.34], "C30–Mo(s)": [2.56, 2.69], "C32–Mo(s)": [2.26], "C34–Mo(s)": [2.5, 2.63], "C36–Mo(s)": [2.31]}, "own_bonds_Å": {"C2–C6": 1.53, "Mo1–C9": 2.25, "C6–C9": 1.51, "Mo1–C10": 2.25, "C9–C10": 1.43, "Mo1–C12": 2.25, "C10–C12": 1.43, "Mo1–C14": 2.28, "C12–C14": 1.43, "Mo1–C16": 2.26, "C14–C16": 1.42, "Mo1–C18": 2.25, "C9–C18": 1.43, "C16–C18": 1.43, "C20–C24": 1.52, "Mo1–C27": 2.48, "C24–C27": 1.47, "Mo1–C28": 2.34, "C27–C28": 1.48, "Mo1–C30": 2.35, "C28–C30": 1.46, "Mo1–C32": 2.23, "C30–C32": 1.47, "Mo1–C34": 2.37, "C32–C34": 1.48, "Mo1–C36": 2.32, "C27–C36": 1.48, "C34–C36": 1.47}, "bader_charge_e": -0.89, "bader_charges_e": {"Mo1": 1.11, "C2": 0.03, "C6": 0.07, "C9": -0.11, "C10": -0.13, "C12": -0.13, "C14": -0.13, "C16": -0.13, "C18": -0.14, "C20": 0.03, "C24": -0.09, "C27": -0.17, "C28": -0.28, "C30": -0.23, "C32": -0.32, "C34": -0.25, "C36": -0.3}, "work_function_eV": {"the_layer_alone": 4.28, "with_it": 3.64}, "wavenumbers_cm-1": "877i 36 42 49 71 80 84 97 106 142 145 168 176 213 223 232 241 249 254 286 327 349 359 367 379 399 416 419 456 476 494 519 523 530 559 592 608 617 645 658 708 736 758 774 790 798 815 819 838 864 867 917 927 944 955 973 980 1001 1006 1029 1048 1058 1059 1065 1099 1108 1117 1150 1167 1202 1242 1258 1264 1268 1314 1318 1320 1332 1346 1359 1362 1378 1385 1415 1420 1422 1430 1435 1442 1454 1459 1705 2898 2915 2932 2945 2969 2971 2985 2994 3003 3005 3010 3035 3060 3066 3069 3080 3087 3090 3094", "to_the_nearest_spectators_Å": ["H21–H(l) 2.51"], "structure_Å": "Mo1 0.00 0.00 3.98; C2 -3.89 0.54 4.55; H3 -4.12 -0.43 5.01; H4 -3.58 0.34 3.51; H5 -4.84 1.11 4.50; C6 -2.84 1.33 5.33; H7 -3.25 1.56 6.33; H8 -2.68 2.31 4.84; C9 -1.50 0.67 5.52; C10 -0.33 1.49 5.64; H11 -0.42 2.57 5.53; C12 0.96 0.91 5.80; H13 1.85 1.55 5.85; C14 1.10 -0.51 5.91; H15 2.09 -0.96 6.01; C16 -0.06 -1.33 5.81; H17 0.04 -2.42 5.84; C18 -1.35 -0.75 5.62; H19 -2.22 -1.40 5.53; C20 2.39 -3.01 3.19; H21 1.69 -3.71 2.71; H22 3.35 -3.53 3.27; H23 2.02 -2.78 4.20; C24 2.55 -1.73 2.38; H25 3.34 -1.09 2.79; H26 3.42 -2.30 1.36; C27 1.35 -0.92 2.12; C28 1.46 0.55 2.24; H29 2.40 0.98 2.57; C30 0.28 1.40 2.12; H31 0.38 2.46 2.38; C32 -1.06 0.81 2.20; H33 -1.93 1.44 2.40; C34 -1.19 -0.65 2.04; H35 -2.16 -1.09 2.30; C36 -0.01 -1.50 2.22; H37 -0.15 -2.53 2.53; Mo(s) 2.45 -1.65 -0.04; Mo(s) 1.54 0.95 -0.07; Mo(s) -1.23 0.95 -0.05; Mo(s) -0.30 -1.65 -0.07; H(l) -0.42 -5.08 2.77"}}, "notes": ["In RPBE the reactant lies above the free molecule at this structure, so barriers and rates from that state mean little there."], "doubts": ["The barrier to getting through the layer from the gas has no estimate here, and may be what limits this step."], "run_times": ["a search for a fragment's layers with the learned potential PET-MAD (226 atoms): 3,383 s on 16 vCPUs (AMD EPYC).", "anneals by molecular dynamics, and relaxations with a learned potential, and not DFT (118 atoms): 100 s on one shared H100.", "relaxations with a learned potential, and not DFT (118 atoms): 3 s on one shared H100.", "rev-vdW-DF2 relaxation of a slab in our DFT code, 5 runs (118 atoms): 298 to 643 s each on 16 vCPUs (AMD EPYC).", "a run of our DFT code that needed more memory, 2 runs (118 to 155 atoms): 288 to 390 s each on 16 vCPUs (AMD EPYC).", "rev-vdW-DF2 single point on a slab in our DFT code, with a search for lower electronic states, 2 runs (118 to 155 atoms): 336 to 524 s each on 32 vCPUs (AMD EPYC, Intel Xeon).", "a search for a fragment's poses with the learned potential PET-MAD (137 atoms): 719 s on 16 vCPUs (AMD EPYC).", "a search for a step's saddles with the learned potential PET-MAD, 2 runs (137 to 155 atoms): 713 to 1,998 s each on 16 vCPUs (AMD EPYC).", "a search for a fragment's poses among spectators with the learned potential PET-MAD (155 atoms): 664 s on 16 vCPUs (Intel Xeon).", "rev-vdW-DF2 search for a saddle and its ends in our DFT code, with the learned potential PET-MAD choosing the steps (155 atoms): 2,629 s on 16 vCPUs (AMD EPYC).", "rev-vdW-DF2 single point on a slab in our DFT code, with a search for lower electronic states, 2 runs (118 atoms): 137 to 786 s each on 16 vCPUs (AMD EPYC, Intel Xeon).", "r²SCAN+rVV10 single point on a slab in our DFT code, with a search for lower electronic states, 2 runs (118 to 155 atoms): 349 to 681 s each on 16 vCPUs (AMD EPYC, Intel Xeon).", "optB88-vdW single point on a slab in our DFT code, with a search for lower electronic states, 2 runs (118 to 155 atoms): 109 to 197 s each on 16 vCPUs (AMD EPYC, Intel Xeon).", "RPBE single point on a slab in our DFT code, with a search for lower electronic states, 2 runs (118 to 155 atoms): 113 to 134 s each on 16 vCPUs (AMD EPYC).", "rev-vdW-DF2 force constants of an adsorbate by finite differences in our DFT code, 7 runs (155 atoms): 1,402 to 2,893 s each on 16 vCPUs (AMD EPYC, Intel Xeon)."]}